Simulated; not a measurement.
{"formula": "Na3Sr2PaTe6", "space_group": "C2/m", "property": "Bader charges", "method": {"name": "r²SCAN+rVV10, with Bader's analysis of the density", "program": "our DFT code", "known_error": "In our tests on over 100 crystals, our DFT code's and VASP's mean charges of an element differed by 0.01 e in the median, and by about 0.3 e at most, in perchlorates, where our DFT code's match a calculation with all the electrons."}, "notes": ["A Bader charge is not an oxidation state: in a salt it's usually smaller, and in an alloy it also counts how the atoms share the space.", "Our own script averages the atoms' charges, and gives any maximum of the density on a bond between two like atoms of a non-metal or metalloid to those atoms.", "The values leave out spin–orbit coupling.", "The remaining notes are on the crystal's structure and ground state.", "Few compounds of Pa have been made, so a missing competing phase is likelier than usual.", "The gap in r²SCAN+rVV10 is typically 20 to 30% too narrow, by our tests.", "With spin–orbit coupling a gap in r²SCAN+rVV10 is usually too narrow, so it needn't be nearer the real one than the gap without."], "values": {"mean_charges_e": {"Na": 0.86, "Sr": 1.46, "Pa": 1.97, "Te": -1.24}, "mean_basin_volumes_Å3": {"Na": 10.4, "Sr": 20.2, "Pa": 22.3, "Te": 51.6}}, "structure": {"cell": {"a": 7.967, "b": 13.794, "c": 7.816, "beta": 110.04}, "sites": [["Na", "2a", 0, 0, 0], ["Na", "4g", 0, 0.328, 0], ["Sr", "4h", 0, 0.1664, 0.5], ["Pa", "2d", 0, 0.5, 0.5], ["Te", "4i", 0.2745, 0, 0.7406], ["Te", "8j", 0.2355, 0.3457, 0.7441]], "relaxed_in": "r²SCAN+rVV10", "starting_structure": "a calculated one from the Alexandria database"}, "ground_state": {"method": "r²SCAN+rVV10", "program": "our DFT code", "energy_above_hull_meV_per_atom": 1, "magnetic_order": "none"}, "run_times": {"this_property": ["Our DFT code, r²SCAN+rVV10 single point with Bader charges (12 atoms, 96 k-points): 20 s on 16 vCPUs (Intel Xeon)."]}}